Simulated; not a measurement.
{"formula": "Cs2LaYSe4", "space_group": "P2/m", "property": "Bader charges", "method": {"name": "r²SCAN+rVV10, with Bader's analysis of the density", "program": "our DFT code", "known_error": "In our tests on over 100 crystals, our DFT code's and VASP's mean charges of an element differed by 0.01 e in the median, and by about 0.3 e at most, in perchlorates, where our DFT code's match a calculation with all the electrons."}, "notes": ["A Bader charge is not an oxidation state: in a salt it's usually smaller, and in an alloy it also counts how the atoms share the space.", "Our own script averages the atoms' charges, and gives any maximum of the density on a bond between two like atoms of a non-metal or metalloid to those atoms.", "The remaining notes are on the crystal's structure and ground state.", "The gap in r²SCAN+rVV10 is typically 20 to 30% too narrow, by our tests."], "structure": {"cell": {"a": 7.512, "b": 4.334, "c": 8.688, "beta": 106.69}, "sites": [["Cs", "1a", 0, 0, 0], ["Cs", "1e", 0.5, 0.5, 0], ["La", "1f", 0, 0.5, 0.5], ["Y", "1g", 0.5, 0, 0.5], ["Se", "2m", 0.2418, 0, 0.6919], ["Se", "2n", 0.2809, 0.5, 0.3119]], "relaxed_in": "r²SCAN+rVV10", "starting_structure": "a calculated one from the Alexandria database"}, "values": {"mean_charges_e": {"Cs": 0.77, "La": 1.85, "Y": 1.99, "Se": -1.35}, "mean_basin_volumes_Å3": {"Cs": 38.0, "La": 22.2, "Y": 15.8, "Se": 39.2}}, "ground_state": {"method": "r²SCAN+rVV10", "program": "our DFT code", "energy_above_hull_meV_per_atom": 9, "magnetic_order": "none"}, "run_times": {"this_property": ["Our DFT code, r²SCAN+rVV10 single point with Bader charges (8 atoms, 140 k-points): 30 s on 4 vCPUs (Intel Xeon)."]}}